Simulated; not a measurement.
{"property": "adsorption energy", "adsorbate": "ZrCl4", "adsorbate_name": "zirconium tetrachloride", "adsorbate_formula": "Cl4Zr", "surface": "a free monolayer of MoS₂", "series": ["Adsorption of compounds of Zr on a free monolayer of MoS₂, changing the ligands", "Adsorption of the compounds MCl4 on a free monolayer of MoS₂, changing the central atom M", "Adsorption of ZrCl4 on layered materials, changing the material"], "definition": "The energy of the slab with one adsorbate, less those of the relaxed clean slab and the free adsorbate, so that a negative one means binding. It has no zero-point, thermal or spin–orbit term.", "method": "Plane-wave PAW DFT, with a dipole correction and Gaussian smearing of 0.01 eV, extrapolated to none. r²SCAN+rVV10 relaxed the slabs at a cutoff of 570 eV with a shifted 2×2 mesh. rev-vdW-DF2, RPBE-D3, HSE06-D3 and ωB97M-V are self-consistent single points on those structures, at 510 eV (570 for ωB97M-V). D3 is the dftd3 library's, with zero damping for RPBE and Becke–Johnson damping for HSE06. The free adsorbate is in a box, at Γ. The DFT code's cutoffs are the middle of a smooth edge, and its single points have its search for lower electronic states. The slab's runs have no spin, and that with the adsorbate was tested for a magnetic state.", "slab": "The sheet has the bulk crystal's lattice, and one atom is held so that it can't drift. Its cell has 32 S and 16 Mo, and one adsorbate on one side, which is 0.72 per nm².", "search": "The learned potential PET-MAD with D3 and another learned potential proposed poses from 208 starts and 72 further moves. DFT took a few steps in 10 trials, and went on to relax 4. The search was for the whole molecule, and didn't look for its reactions, whose products may lie much lower. Starts were put in contact, so a barrier may lie between the gas and a structure here.", "known_errors": "Against 9 measured energies of hydrocarbons, N₂ and CO on graphite or graphene, r²SCAN+rVV10 passed our check. It missed them by 0.01 eV on average (3% of their mean), and changes between like cases by 0.02 eV (7%). The other methods' errors in the energies were 6% in rev-vdW-DF2 and 6% in RPBE-D3. None of those adsorbates had Cl or Zr, so this case counts as unchecked. In 76 adsorptions of molecules on silicon and, less often, its oxide and nitride, mostly weak ones, the mean differences from our values corrected to CCSD(T) were 8% (0.05 eV) for r²SCAN+rVV10, 10% for rev-vdW-DF2, 12% for ωB97M-V, 15% for RPBE-D3 and 17% for HSE06-D3. In 70 random cases, two searches that were at least as thorough as this one differed by over 0.05 eV in five (by up to 1.2 eV, or about 50%), and in a sixth only one of them found a minimum with the molecule whole. So a lower structure is missed in a few per cent or more. In 25 cases, 1.3 to 2 times the area moved the energy by 0.02 eV on average (1%), and 0.19 at most. In 27 cases on nine crystalline faces, a slab half as thick again moved it by 0.01 eV on average (1%) and 0.08 at most, but on rutile TiO₂(110) the thickness moved it by up to 0.3 eV (12%).", "adsorption_energy_eV": {"r²SCAN+rVV10": -0.44, "rev-vdW-DF2": -0.42, "RPBE-D3": -0.49, "HSE06-D3": -0.77, "ωB97M-V": -0.55}, "agreement": "The 5 functionals agree on the sign. They span 0.35 eV, or 80% of r²SCAN+rVV10's value.", "in_r²SCAN+rVV10": {"geometry": {"about": "A bond here is a distance within 0.4 Å of the sum of two covalent radii, or 0.3 Å with H.", "binding": "No atom of it is within bonding distance of the surface, and it has no ordinary hydrogen bond.", "pair_that_comes_nearest_to_a_bond_ang": {"adsorbate Zr to surface S": 3.86}, "height_of_its_lowest_Cl_over_the_outermost_S_ang": 3.19, "its_most_changed_bonds_free_and_adsorbed_ang": {"Zr–Cl": [[2.323, 2.319], [2.323, 2.327], [2.323, 2.327], [2.324, 2.327]]}, "largest_move_in_the_slab_but_for_H_ang": {"S": 0.02}, "shortest_distance_to_its_periodic_images_ang": 8.84}, "parts_of_the_energy_eV": {"straining_the_slab": 0.0, "straining_the_adsorbate": 0.01, "joining_the_two_in_those_shapes": -0.45}, "rVV10's_term_within_the_whole_eV": -0.34, "bader_charges_e": {"net_on_the_adsorbate's_atoms": -0.01}, "dipole_of_the_free_adsorbate_debye": 0.01, "shift_of_the_vacuum_level_on_adsorption_eV": 0.06, "vibrations": {"about": "Harmonic and unscaled. The slab is fixed. Modes against the surface are rough, and those under 100 cm⁻¹ aren't listed.", "free_per_cm": [425, 423, 422, 373, 105, 104, 104], "adsorbed_per_cm": [421, 417, 417, 371, 112, 112, 103], "change_of_zero_point_energy_on_adsorption_eV": 0.01}, "structure": {"about": "In Å, from the slab's nearest atom, with z along the outward normal.", "cell_ang": [[12.693, 0.0, 0.0], [-6.346, 10.992, 0.0], [0.0, 0.0, 24.0]], "adsorbate": ["Zr 3.17 0.01 3.88", "Cl 3.17 0.01 6.20", "Cl 1.25 1.12 3.19", "Cl 5.10 1.12 3.19", "Cl 3.17 -2.22 3.19"], "nearest_atoms_of_the_slab": ["S 0.00 0.00 0.00", "S 1.59 2.76 0.00", "S 1.59 -2.75 0.00", "S 4.77 2.76 0.00", "S 4.77 -2.75 0.00", "S 6.36 0.00 0.00", "S 3.18 0.00 0.01", "S -1.58 2.75 0.00", "S 3.18 -5.49 0.00", "S 7.94 2.75 0.00"]}}, "orbital_levels_from_the_vacuum_eV": {"about": "A thin slab's edges differ from a thick crystal's, and may be those of either face. An empty level within 1.2 eV of the vacuum is left out.", "r²SCAN+rVV10": {"clean_slab_over_the_whole_zone": {"highest_filled": -6.16, "lowest_empty": -4.4}, "free_adsorbate": {"highest_filled": -8.67, "lowest_empty": -3.37}, "clean_slab_on_the_mesh": {"highest_filled": -6.19, "lowest_empty": -4.34}, "with_the_adsorbate_on_the_mesh": {"highest_filled": -6.23, "lowest_empty": -4.39, "shares_of_those_on_the_adsorbate": [0.01, 0.0]}}, "HSE06": {"clean_slab_over_the_whole_zone": {"highest_filled": -6.38, "lowest_empty": -4.23}, "free_adsorbate": {"highest_filled": -9.3, "lowest_empty": -3.11}, "clean_slab_on_the_mesh": {"highest_filled": -6.44, "lowest_empty": -4.16}, "with_the_adsorbate_on_the_mesh": {"highest_filled": -6.52, "lowest_empty": -4.24, "shares_of_those_on_the_adsorbate": [0.0, 0.0]}}}, "runs_below": "They are those on the slab with its adsorbate, and any that ran out of memory. The references' had like inputs, and are left out with their warnings. The first steps were stopped after six on purpose, which the DFT code can call a failure.", "run_times": ["relaxations with a learned potential, and not DFT, 2 runs (53 atoms): 1 to 13 s each on one shared H100.", "anneals by molecular dynamics, and relaxations with a learned potential, and not DFT (53 atoms): 24 s on one shared H100.", "search for poses with the learned potential PET-MAD-S 1.6.0 and D3 (53 atoms): 205 s on 16 vCPUs (Intel Xeon).", "r²SCAN+rVV10 first steps from several poses in the DFT code, 3 runs (53 atoms): 162 to 296 s each on 8 vCPUs (AMD EPYC).", "r²SCAN+rVV10 relaxation, 3 runs (53 atoms): 32 to 36 s each on 8 vCPUs (AMD EPYC).", "r²SCAN+rVV10 forces at displaced structures, for vibrations, in the DFT code (53 atoms): 878 s on 8 vCPUs (AMD EPYC).", "r²SCAN+rVV10 single point, 2 runs (53 atoms): 441 to 472 s each on 8 vCPUs (AMD EPYC).", "rev-vdW-DF2 and RPBE single points (53 atoms): 34 s on 8 vCPUs (AMD EPYC).", "HSE06 single point (53 atoms): 23 s on one H100.", "ωB97M-V single point (53 atoms): 35 s on one H200."]}